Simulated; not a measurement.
{"formula": "Ag(XeF2)2(PF6)", "space_group": "I4/mcm", "property": "phonon spectrum", "method": {"name": "harmonic phonons by finite displacements in r²SCAN+rVV10", "program": "The DFT code for the forces and phonopy 4.13 for the interpolation, with our own scripts for the force constants and sums", "known_error": "In our tests of r²SCAN on insulators without moments, the highest optical frequency at Γ, without any longitudinal shift, was typically 1.3% from the measured one (91 crystals) and the entropy at 298 K 1.2% (62), with nine in ten within about 6 and 4%, but one soft polar mode was 30% too low."}, "notes": ["The force constants are from frozen waves at 4 distinct wavevectors, on a superlattice that is at least 16 Å across.", "The LO–TO splitting is from Born charges and ε∞ found by perturbation theory with r²SCAN.", "The optical frequencies at Γ are without the shift of the longitudinal modes.", "The sums over the modes are given whether or not the crystal survives to each temperature, and leave out anharmonicity and thermal expansion.", "An instability between the calculated wavevectors could be missed, as could a weak one to a uniform strain.", "The Debye temperature is that of a Debye spectrum with the same mean frequency, and can lie far from the usual one, which rests on the sound waves.", "The dispersion's lines are in the reciprocal axes of the conventional cell, and run from Γ up to the wave that doubles the primitive cell. A point with * is interpolated, which is least sure for the lowest branches, and can make a real mode imaginary. At ζ = 0 the longitudinal modes have their shift for that direction.", "Wavevectors q are in the reciprocal axes of the conventional cell.", "The values leave out spin–orbit coupling.", "The remaining notes are on the crystal's structure and ground state.", "A measured crystal that otherwise matches it is reported with a distortion to a lower symmetry, which the calculated one lacks.", "r²SCAN+rVV10 puts Cu's and Ag's filled d levels too high, so such a compound's gap is typically 1 to 2 eV too narrow, and can close."], "structure": {"cell": {"a": 8.211, "c": 12.675}, "sites": [["Ag", "4d", 0, 0.5, 0], ["P", "4c", 0, 0, 0], ["Xe", "8e", 0.25, 0.25, 0.25], ["F", "8f", 0, 0, 0.1276], ["F", "16k", 0.0838, 0.1786, 0], ["F", "16l", 0.116, 0.616, 0.1464]], "relaxed_in": "r²SCAN+rVV10", "starting_structure": "a measured one from the Crystallography Open Database"}, "values": {"has_imaginary_modes": false, "highest_frequency_cm-1": 853, "optical_frequencies_at_gamma_cm-1": [22, 22, 42, 44, 45, 45, 52, 52, 52, 60, 61, 61, 63, 63, 64, 68, 76, 81, 85, 85, 86, 86, 91, 91, 92, 97, 97, 99, 99, 114, 122, 139, 139, 166, 167, 192, 192, 192, 198, 200, 200, 204, 220, 306, 307, 310, 310, 311, 311, 395, 395, 426, 427, 462, 462, 462, 463, 463, 464, 467, 467, 492, 508, 531, 544, 545, 545, 545, 545, 549, 549, 562, 563, 721, 725, 790, 790, 809, 820, 820, 822], "highest_longitudinal_frequency_at_gamma_cm-1": 838, "frequencies_at_zone_boundary_cm-1": {"q = (1/2, 0, 1/2)": [26, 26, 38, 38, 43, 43, 47, 47, 54, 54, 59, 59, 65, 65, 69, 69, 71, 71, 79, 79, 80, 80, 86, 86, 89, 89, 93, 93, 98, 98, 100, 100, 108, 108, 128, 128, 158, 158, 195, 195, 200, 200, 203, 203, 209, 209, 307, 307, 311, 311, 311, 311, 410, 410, 415, 415, 461, 461, 462, 462, 463, 463, 481, 481, 492, 492, 544, 544, 546, 546, 547, 547, 549, 549, 553, 553, 723, 723, 806, 806, 812, 812, 827, 827], "q = (1/2, 1/2, 0)": [26, 29, 39, 40, 40, 40, 46, 47, 52, 54, 55, 60, 65, 69, 69, 72, 74, 75, 76, 78, 78, 78, 84, 87, 88, 88, 91, 91, 94, 94, 99, 107, 113, 113, 120, 144, 146, 167, 192, 195, 195, 196, 201, 208, 213, 214, 306, 307, 310, 310, 311, 312, 395, 407, 426, 427, 446, 459, 462, 462, 462, 463, 463, 475, 502, 505, 540, 544, 544, 544, 544, 546, 551, 554, 556, 560, 723, 723, 787, 787, 809, 828, 832, 847], "q = (0, 0, 1)": [38, 38, 38, 38, 51, 55, 55, 57, 57, 57, 57, 67, 67, 70, 71, 71, 74, 74, 74, 83, 83, 86, 86, 88, 89, 89, 92, 92, 97, 97, 102, 109, 111, 112, 112, 114, 145, 149, 190, 190, 191, 199, 199, 204, 208, 217, 306, 307, 310, 310, 312, 312, 407, 407, 426, 429, 445, 445, 461, 462, 462, 462, 464, 464, 506, 508, 531, 543, 544, 544, 549, 550, 550, 550, 559, 564, 721, 725, 790, 790, 809, 825, 825, 853]}, "dispersion_cm-1": {"(ζ, 0, 0)": {"ζ = 0": [0, 0, 0, 22, 25, 42, 44, 45, 47, 52, 52, 58, 60, 61, 61, 63, 63, 64, 68, 76, 81, 85, 85, 86, 87, 91, 92, 95, 97, 97, 99, 99, 114, 122, 139, 141, 166, 167, 192, 192, 198, 198, 200, 204, 206, 220, 306, 307, 310, 310, 311, 311, 395, 395, 426, 427, 462, 462, 462, 463, 463, 464, 467, 486, 492, 507, 531, 544, 545, 545, 545, 549, 549, 551, 562, 563, 721, 725, 790, 809, 812, 820, 822, 833], "ζ = 1/2*": [31, 34, 35, 41, 44, 46, 49, 53, 53, 54, 57, 59, 59, 64, 66, 68, 73, 75, 75, 76, 77, 80, 82, 83, 84, 85, 92, 93, 97, 98, 101, 104, 105, 107, 137, 138, 154, 155, 195, 195, 199, 200, 202, 205, 209, 209, 307, 307, 311, 311, 311, 311, 403, 412, 414, 417, 461, 461, 461, 462, 463, 463, 474, 489, 489, 495, 544, 546, 546, 546, 547, 547, 548, 550, 551, 557, 723, 723, 805, 806, 809, 811, 826, 834], "ζ = 1": [38, 38, 38, 38, 51, 55, 55, 57, 57, 57, 57, 67, 67, 70, 71, 71, 74, 74, 74, 83, 83, 86, 86, 88, 89, 89, 92, 92, 97, 97, 102, 109, 111, 112, 112, 114, 145, 149, 190, 190, 191, 199, 199, 204, 208, 217, 306, 307, 310, 310, 312, 312, 407, 407, 426, 429, 445, 445, 461, 462, 462, 462, 464, 464, 506, 508, 531, 543, 544, 544, 549, 550, 550, 550, 559, 564, 721, 725, 790, 790, 809, 825, 825, 853]}, "(ζ, ζ, 0)": {"ζ = 0": [0, 0, 0, 22, 25, 42, 44, 45, 47, 52, 52, 58, 60, 61, 61, 63, 63, 64, 68, 76, 81, 85, 85, 86, 87, 91, 92, 95, 97, 97, 99, 99, 114, 122, 139, 141, 166, 167, 192, 192, 198, 198, 200, 204, 206, 220, 306, 307, 310, 310, 311, 311, 395, 395, 426, 427, 462, 462, 462, 463, 463, 464, 467, 486, 492, 507, 531, 544, 545, 545, 545, 549, 549, 551, 562, 563, 721, 725, 790, 809, 812, 820, 822, 833], "ζ = 1/4*": [16, 26, 27, 36, 40, 43, 48, 48, 49, 50, 52, 53, 64, 65, 66, 68, 68, 70, 72, 75, 80, 81, 82, 85, 86, 87, 89, 93, 97, 99, 101, 102, 107, 119, 137, 142, 154, 167, 193, 194, 198, 200, 200, 205, 208, 216, 306, 307, 310, 310, 310, 312, 396, 407, 416, 427, 460, 462, 462, 463, 463, 463, 471, 477, 496, 505, 537, 544, 544, 545, 547, 548, 550, 551, 555, 561, 722, 724, 788, 804, 809, 821, 827, 839], "ζ = 1/2": [26, 29, 39, 40, 40, 40, 46, 47, 52, 54, 55, 60, 65, 69, 69, 72, 74, 75, 76, 78, 78, 78, 84, 87, 88, 88, 91, 91, 94, 94, 99, 107, 113, 113, 120, 144, 146, 167, 192, 195, 195, 196, 201, 208, 213, 214, 306, 307, 310, 310, 311, 312, 395, 407, 426, 427, 446, 459, 462, 462, 462, 463, 463, 475, 502, 505, 540, 544, 544, 544, 544, 546, 551, 554, 556, 560, 723, 723, 787, 787, 809, 828, 832, 847]}, "(0, 0, ζ)": {"ζ = 0": [0, 0, 0, 22, 22, 42, 44, 45, 45, 52, 52, 52, 61, 61, 61, 63, 63, 64, 68, 76, 85, 85, 86, 86, 89, 91, 91, 92, 97, 97, 99, 99, 114, 122, 139, 139, 166, 167, 192, 192, 192, 198, 200, 200, 205, 220, 306, 307, 310, 310, 311, 311, 395, 395, 426, 427, 462, 462, 462, 463, 463, 464, 467, 467, 507, 517, 531, 544, 545, 545, 545, 548, 549, 549, 562, 563, 721, 725, 790, 790, 820, 820, 822, 838], "ζ = 1/2*": [24, 24, 38, 38, 40, 44, 44, 50, 51, 51, 51, 61, 63, 65, 68, 68, 69, 72, 72, 78, 78, 84, 87, 88, 88, 88, 88, 91, 93, 98, 98, 101, 114, 120, 130, 130, 159, 160, 191, 191, 192, 200, 200, 201, 206, 218, 306, 307, 310, 310, 311, 311, 401, 401, 423, 430, 456, 456, 462, 462, 462, 463, 463, 463, 509, 509, 531, 543, 545, 545, 548, 548, 550, 550, 561, 564, 721, 725, 790, 790, 816, 822, 822, 845], "ζ = 1": [38, 38, 38, 38, 51, 55, 55, 57, 57, 57, 57, 67, 67, 70, 71, 71, 74, 74, 74, 83, 83, 86, 86, 88, 89, 89, 92, 92, 97, 97, 102, 109, 111, 112, 112, 114, 145, 149, 190, 190, 191, 199, 199, 204, 208, 217, 306, 307, 310, 310, 312, 312, 407, 407, 426, 429, 445, 445, 461, 462, 462, 462, 464, 464, 506, 508, 531, 543, 544, 544, 549, 550, 550, 550, 559, 564, 721, 725, 790, 790, 809, 825, 825, 853]}}, "density_of_states": {"bin_width_cm-1": 50, "percent_of_modes": [9, 27, 7, 7, 5, 0, 7, 0, 4, 10, 9, 4, 0, 0, 2, 2, 5, 0]}, "mean_frequency_cm-1": 293, "mean_frequency_by_element_cm-1": {"Ag": 91, "P": 611, "Xe": 112, "F": 318}, "debye_temperature_of_the_mean_frequency_K": 562, "widest_gap_cm-1": 156, "branch_groups": [{"branches": 38, "range_cm-1": [0, 167], "kinetic_energy_percent": {"F": 55, "Xe": 26, "Ag": 16}}, {"branches": 8, "range_cm-1": [190, 220], "kinetic_energy_percent": {"F": 82, "Xe": 17}}, {"branches": 6, "range_cm-1": [306, 312], "kinetic_energy_percent": {"F": 100}}, {"branches": 4, "range_cm-1": [395, 430], "kinetic_energy_percent": {"F": 99}}, {"branches": 10, "range_cm-1": [445, 517], "kinetic_energy_percent": {"F": 92}}, {"branches": 10, "range_cm-1": [531, 565], "kinetic_energy_percent": {"F": 89, "P": 10}}, {"branches": 2, "range_cm-1": [721, 725], "kinetic_energy_percent": {"F": 100}}, {"branches": 6, "range_cm-1": [787, 853], "kinetic_energy_percent": {"P": 61, "F": 39}}], "zero_point_energy_meV_per_atom": 54.5, "vibrational_free_energy_meV_per_atom": {"50 K": 54, "100 K": 49, "200 K": 31, "298 K": 4, "600 K": -116, "1000 K": -330}, "vibrational_entropy_J_per_K_mol_atoms": {"50 K": 5.4, "100 K": 12.3, "200 K": 22.3, "298 K": 29.8, "600 K": 45.2, "1000 K": 57.4}, "isochoric_heat_capacity_J_per_K_mol_atoms": {"50 K": 7.8, "100 K": 12.0, "200 K": 17.2, "298 K": 20.1, "600 K": 23.4, "1000 K": 24.3}, "isochoric_specific_heat_at_298_K_J_per_g_K": 0.477, "mean_on_site_force_constant_N_per_m": {"Ag": 70, "P": 841, "Xe": 195, "F": 168}, "rms_displacement_along_one_axis_at_298_K_Å": {"Ag": 0.151, "P": 0.128, "Xe": 0.136, "F": 0.184}, "rms_displacement_along_one_axis_at_0_K_Å": {"Ag": 0.05, "P": 0.049, "Xe": 0.044, "F": 0.077}, "rms_displacement_by_axis_at_298_K_Å": {"Ag": {"c": 0.111, "perpendicular to c": 0.168}, "P": {"c": 0.133, "perpendicular to c": 0.125}, "Xe": {"c": 0.143, "perpendicular to c": 0.132}, "F": {"c": 0.184, "perpendicular to c": 0.184}}}, "ground_state": {"method": "r²SCAN+rVV10", "program": "dft", "energy_above_hull_meV_per_atom": 0, "magnetic_order": "none"}, "notes_on_the_results": {"notes": ["The zone's boundary is listed only where a wave doubles the cell. The softest mode there has 44% of its kinetic energy on Xe, 27% on F and 26% on Ag.", "The remaining notes are on the crystal's structure and ground state.", "Its volume ends 6% smaller than in the measured structure from which it began. The calculation leaves out thermal and zero-point expansion.", "The crystal's relaxation began in space group I-4c2 with 28 atoms in the primitive cell, and ended within 0.03 Å of the higher symmetry of space group I4/mcm."]}, "run_times": {"this_property": ["r²SCAN+rVV10 single point (28 atoms, 4×4×4 k-mesh): 42 s on 4 vCPUs (Intel Xeon).", "r²SCAN+rVV10 single point, 58 runs: from 13 s (28 atoms, 4×4×4 k-mesh) to 1.7 min (56 atoms, 32 k-points) on 16 vCPUs, summing to 38 min.", "r²SCAN DFPT permittivity and Born charges with their ground state (28 atoms, 75 k-points, further k-points of its own for the field's response): 2.5 min on 16 vCPUs (Intel Xeon).", "phonopy, phonon spectrum and thermal properties from given force constants (28 atoms): 8 s on 4 vCPUs (AMD EPYC).", "phonopy, phonon density of states from given force constants (28 atoms): 3 s on 4 vCPUs (AMD EPYC).", "phonopy, phonon dispersion from given force constants (28 atoms): 2 s on 4 vCPUs (AMD EPYC).", "Together these used 11 vCPU-hours."]}}